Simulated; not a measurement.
{"formula": "Sr4V2O4(Se2O5)(SeO3)4", "space_group": "Fdd2", "property": "an insulator's quasiparticle gap, as photoemission measures it", "method": {"name": "G₀W₀, starting from the crystal as relaxed in r²SCAN", "program": "dft", "settings": {"start": "HSE06"}, "as_run": ["G₀W₀ from HSE06, by the DFT code, on the structure that r²SCAN relaxed in the DFT code, with the screening's full dependence on frequency and without spin–orbit coupling or phonons."], "by_quantity": ["band gap, least direct gap: G₀W₀ from HSE06"], "in_general": "One step of many-body perturbation theory corrects a starting functional's band edges for screened exchange and correlation. Excitons, phonons and spin–orbit coupling, which usually lower absorption edges, are left out. Started from r²SCAN it averaged 0.1 eV above 24 simple solids' measured gaps, and started from HSE06 0.3, scattering by 0.2. Those tests extrapolated the basis, where this calculation takes the DFT code's correction for it, and their errors needn't hold where compact d or f levels form a band edge. The DFT code calculates the quasiparticle levels. Our own scripts extrapolate them in k-points, apply the DFT code's correction for the incomplete basis, interpolate the corrections onto the crystal's denser bands, and for heavy atoms may estimate spin–orbit coupling from its effect in r²SCAN."}, "notes": ["G₀W₀ from HSE06, by the DFT code, on the structure that r²SCAN relaxed in the DFT code, with the screening's full dependence on frequency and without spin–orbit coupling or phonons."], "caution": "Some of these results are doubtful; see the notes after them.", "values": {"band_gap_by_G₀W₀_from_HSE06_in_eV": 5.44, "least_direct_gap_by_G₀W₀_from_HSE06_in_eV": 5.44, "excess_of_the_least_direct_gap_over_the_band_gap_by_G₀W₀_from_HSE06_in_eV": 0}, "structure": {"cell": {"a": 12.15, "b": 25.342, "c": 12.896}, "sites": [["Sr", "16b", 0.1076, 0.2142, 0], ["Sr", "16b", 0.1209, 0.3775, 0.9769], ["V", "16b", 0.1072, 0.1303, 0.2554], ["Se", "16b", 0.0992, 0.0617, 0.9579], ["Se", "16b", 0.1082, 0.4497, 0.7235], ["Se", "16b", 0.1233, 0.0235, 0.507], ["O", "8a", 0, 0, 0.44], ["O", "16b", 0.0156, 0.4236, 0.5312], ["O", "16b", 0.0339, 0.4056, 0.7978], ["O", "16b", 0.0388, 0.2131, 0.5551], ["O", "16b", 0.0474, 0.0524, 0.8367], ["O", "16b", 0.0585, 0.165, 0.1596], ["O", "16b", 0.0696, 0.0504, 0.6146], ["O", "16b", 0.0703, 0.1546, 0.3978], ["O", "16b", 0.0768, 0.2166, 0.802], ["O", "16b", 0.0808, 0.3279, 0.46], ["O", "16b", 0.0871, 0.3706, 0.1891]], "relaxed_in": "r²SCAN", "starting_structure": "a measured one from the Crystallography Open Database"}, "notes_on_the_results": {"notes": ["Band gap by G₀W₀: 5.44 eV, direct, at Γ. Other k-points, in another valley or along a flat band, lie so near an edge in energy that whether the gap is direct is too close to tell. Taken at face value, the conduction band is about as high at the zone-boundary point k = (0.5, 0.5, 0.5) as at Γ. Here k is in the reciprocal axes of the conventional cell.", "In HSE06, G₀W₀'s two edge states lie 4.17 eV apart. With bare exact exchange in place of HSE06's exchange and correlation they would lie 14.1 eV apart, so screening takes back 8.7 eV. The quasiparticles' weights Z are 0.80 at the top and 0.77 at the bottom.", "Convergence: 8 k-points, with the screening and the empty bands cut off at 100 eV, give an unconverged 5.67 eV between the final edge states. Extrapolating the mesh, from 3 and 8 points, changes that by −0.01 eV. The DFT code's own correction for the incomplete basis, taken from two further runs on that finer mesh, one without it and one with it and with the program's own choice of bands and screening cutoff, changes those states' separation by −0.22 eV. The numerical error is about ±0.25 eV, mostly from the basis. That error's share from the basis isn't measured for this crystal, but is taken as 40% of the correction, and at least 0.25 eV.", "The compact d levels of V converge very slowly with the basis in GW, so where they form a band edge, the gap rests on the DFT code's correction for that basis, and may be off by a few tenths of an eV. But its accuracy isn't established for V, where the error may be larger. Spin–orbit coupling changes r²SCAN's gap by under 0.02 eV."], "on_the_method": {"caveats": ["The compact d levels of V converge very slowly with the basis in GW, so where they form a band edge, the gap rests on the DFT code's correction for that basis, and may be off by a few tenths of an eV. But its accuracy isn't established for V, where the error may be larger.", "The numerical error is about ±0.25 eV, mostly from the basis. That error's share from the basis isn't measured for this crystal, but is taken as 40% of the correction, and at least 0.25 eV."], "uncertainty_of_the_calculation": {"band gap": "0.25 eV"}}}, "run_times": {"this_calculation": ["G₀W₀@HSE06 quasiparticle energies with their ground state, 2 runs (66 atoms, 2,542 bands, 100 eV screening cutoff): 3.5 min (3 k-points) and 5.0 min (2×2×2 k-mesh) on 60 vCPUs (AMD EPYC).", "G₀W₀@HSE06 quasiparticle energies without the basis correction, with their ground state (66 atoms, 2×2×2 k-mesh, 2,542 bands, 100 eV screening cutoff): 11 min on 60 vCPUs (Intel Xeon).", "G₀W₀@HSE06 quasiparticle energies with the basis correction, with their ground state (66 atoms, 2×2×2 k-mesh, 1,566 bands, 101 eV screening cutoff): 11 min on 60 vCPUs (Intel Xeon).", "r²SCAN single point with band energies, 2 runs (66 atoms, 9 k-points, bands at 1 k-point): 17 to 36 s each on 16 vCPUs.", "r²SCAN+SOC single point with band energies (66 atoms, 9 k-points, with a search for the band edges over many further k-points): 2.7 min on 16 vCPUs (AMD EPYC).", "Together these used 31 vCPU-hours."]}}